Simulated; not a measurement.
{"formula": "NiGaSb", "space_group": "F-43m", "property": "Mössbauer parameters", "of": {"nucleus": "121Sb"}, "method": {"name": "r²SCAN", "program": "dft", "known_error": "In our tests its isomer shifts missed 16 measured ones by 0.5 mm/s on average, and its quadrupole couplings missed 83 measured ones of various elements, three of them Sb's, by 10% in the median."}, "notes": ["The parameters are for atoms at rest. Velocities are for the γ ray of 37.13 keV.", "The isomer shift is against InSb, from the density at the nucleus by a straight line that is fitted to the measured shifts of 16 sites. In our tests that line put InSb itself at +0.47 mm/s, and not at zero. How well it ranks similar crystals hasn't been tested.", "The values leave out spin–orbit coupling."], "structure": {"cell": {"a": 5.96}, "sites": [["Ni", "4a", 0, 0, 0], ["Ga", "4c", 0.25, 0.25, 0.25], ["Sb", "4d", 0.75, 0.75, 0.75]], "relaxed_in": "r²SCAN", "starting_structure": "a calculated one from the Open Quantum Materials Database"}, "values": {"sites": {"Sb": {"isomer_shift_mm_per_s": 0.37, "quadrupole_coupling_mm_per_s": 0}}}, "ground_state": {"method": "r²SCAN", "program": "dft", "energy_above_hull_meV_per_atom": 80, "magnetic_order": "none"}, "notes_on_the_results": {"notes": ["By Löwdin's projections, Sb's valence shell holds 1.52 s and 3.31 p electrons. These counts move charge from anions to cations, so they compare only between sites with like neighbours, and to about 0.03 electron. In a few test crystals an s electron was worth about −19 mm/s of shift, and a p electron +1."]}, "run_times": {"this_property": ["r²SCAN single point with electric field gradients, 2 runs (3 atoms): 14 s (19×19×19 k-mesh) and 26 s (27×27×27 k-mesh) on 4 vCPUs (AMD EPYC).", "r²SCAN single point (3 atoms, 16×16×16 k-mesh): 15 s on 4 vCPUs (Intel Xeon).", "Together these used 3.7 vCPU-minutes."]}}